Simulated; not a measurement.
{"formula": "TlLaP2S6", "space_group": "P2_1/c", "property": "Bader charges", "method": {"name": "r²SCAN+rVV10, with Bader's analysis of the density", "program": "our DFT code", "known_error": "In our tests on over 100 crystals, our DFT code's and VASP's mean charges of an element differed by 0.01 e in the median, and by about 0.3 e at most, in perchlorates, where our DFT code's match a calculation with all the electrons."}, "notes": ["Sites are numbered by element in the order of the structure's list, and are given only where an element's atoms differ by 0.05 e or more.", "A Bader charge is not an oxidation state: in a salt it's usually smaller, and in an alloy it also counts how the atoms share the space.", "Our own script averages the atoms' charges, and gives any maximum of the density on a bond between two like atoms of a non-metal or metalloid to those atoms.", "The values leave out spin–orbit coupling.", "The remaining notes are on the crystal's structure and ground state.", "The gap in r²SCAN+rVV10 is typically 20 to 30% too narrow, by our tests."], "structure": {"cell": {"a": 11.961, "b": 7.489, "c": 11.422, "beta": 109.94}, "sites": [["Tl", "4e", 0.1295, 0.0934, 0.3757], ["La", "4e", 0.3501, 0.6069, 0.5966], ["P", "4e", 0.2074, 0.6209, 0.2672], ["P", "4e", 0.3247, 0.1022, 0.7533], ["S", "4e", 0.1124, 0.5263, 0.3677], ["S", "4e", 0.1258, 0.7065, 0.0916], ["S", "4e", 0.2174, 0.2121, 0.1426], ["S", "4e", 0.3266, 0.692, 0.8621], ["S", "4e", 0.4077, 0.1887, 0.9306], ["S", "4e", 0.4426, 0.5132, 0.1823]], "relaxed_in": "r²SCAN+rVV10", "starting_structure": "a calculated one from the Materials Project"}, "values": {"mean_charges_e": {"Tl": 0.68, "La": 1.97, "P": 1.38, "S": -0.9}, "charges_of_unlike_sites_e": {"P1": 1.47, "P2": 1.3, "S1": -0.92, "S2": -0.88, "S3": -0.91, "S4": -0.93, "S5": -0.88, "S6": -0.89}, "mean_basin_volumes_Å3": {"Tl": 29.7, "La": 20.9, "P": 10.6, "S": 28.1}}, "ground_state": {"method": "r²SCAN+rVV10", "program": "our DFT code", "energy_above_hull_meV_per_atom": 0, "magnetic_order": "none"}, "run_times": {"this_property": ["Our DFT code, r²SCAN+rVV10 single point with Bader charges (40 atoms, 48 k-points): 38 s on 16 vCPUs (AMD EPYC)."]}}